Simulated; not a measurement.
{"formula": "LiCaVF6", "space_group": "P312", "property": "electric field gradients and quadrupole couplings", "method": {"name": "r²SCAN+U (U = 1 eV on V)", "program": "dft", "known_error": "In our tests on 74 crystals, none a known magnet or with a U, 83 quadrupole couplings lay typically 10% from the measured ones, but small ones can be far off, and in four salts with nearly degenerate d orbitals Fe's Mössbauer splittings were mostly 1.6 to 3 times too large."}, "notes": ["The gradients are for atoms at rest. Vzz is the tensor's principal value of largest size. A coupling is the size of eQVzz/h, for the isotope's tabulated quadrupole moment Q (Stone, IAEA, INDC(NDS)-0833, 2021).", "The gradients are those of the magnetic state, whose order, uneven filling of the orbitals or slight distortion can give a site a gradient or an asymmetry that the structure's symmetry forbids. Where it makes a site's atoms differ, the largest is given. An NQR line leaves out the hyperfine field of that order, which would split it.", "The remaining notes are on the crystal's structure and ground state.", "In our tests on five chlorides and bromides, the gap in r²SCAN with a U was up to 1.5 eV too narrow. We have tested no fluoride, whose gap may be several eV too narrow.", "r²SCAN+U can choose the wrong magnetic order, or give one to a crystal that really has none."], "caution": "The crystal's structure or ground state is in some doubt; see the notes after the results.", "structure": {"cell": {"a": 5.126, "c": 4.901}, "sites": [["Li", "1a", 0, 0, 0], ["Ca", "1d", "1/3", "2/3", 0.5], ["V", "1e", "2/3", "1/3", 0], ["F", "6l", 0.3447, 0.026, 0.7794]], "relaxed_in": "r²SCAN+U (U = 1 eV on V)", "starting_structure": "a calculated one from the Alexandria database"}, "values": {"sites": {"Li": {"Vzz_1e21_V_per_m2": -0.029, "asymmetry": 0.0, "isotope": "7Li", "quadrupole_coupling_size_MHz": 0.028, "highest_NQR_line_MHz": 0.014}, "Ca": {"Vzz_1e21_V_per_m2": -1.05, "asymmetry": 0.0, "isotope": "43Ca", "quadrupole_coupling_size_MHz": 1.03, "highest_NQR_line_MHz": 0.222}, "V": {"Vzz_1e21_V_per_m2": 9.0, "asymmetry": 0.0, "Vzz_axis": "along c", "isotope": "51V", "quadrupole_coupling_size_MHz": 11.3, "highest_NQR_line_MHz": 2.42}, "F": {"Vzz_1e21_V_per_m2": 5.6, "asymmetry": 0.51}}}, "ground_state": {"method": "r²SCAN+U", "program": "dft", "energy_above_hull_meV_per_atom": 0, "magnetic_order": "ferromagnetic", "kind_of_order_is_decided_in_this_method": false}, "notes_on_the_results": {"notes": ["By Löwdin's projections, V's d orbitals hold 3.08 electrons, and dxy + dx²−y² − (dxz + dyz)/2 − dz² is +0.54, with z along the axis of Vzz. These counts move charge from anions to cations, so they compare only between sites with like neighbours, and to about 0.03 electron. A positive imbalance makes Vzz more positive, but uneven p orbitals, which aren't counted, often outweigh it.", "The remaining notes are on the crystal's structure and ground state.", "The magnetic order is undecided, since the lowest states are too close to rank with confidence.", "The gap depends on the order: in r²SCAN+U and on the same k-points, another state, with opposed spins and no net moment, has a gap that is 0.07 eV wider.", "The electrons with a U may settle in several states, and this is the lowest that a search found in this cell."]}, "run_times": {"this_property": ["r²SCAN+U single point with electric field gradients (9 atoms, 8×8×8 k-mesh, spin-polarised): 65 s on 4 vCPUs (Intel Xeon).", "r²SCAN+U single point (9 atoms, 8×8×8 k-mesh, spin-polarised): 75 s on 4 vCPUs (Intel Xeon).", "Together these used 9.3 vCPU-minutes."]}}